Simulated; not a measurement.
{"formula": "GaAl2Te3", "space_group": "C2/m", "property": "one free layer's structure and bands, and the energy to peel it off the crystal", "method": {"name": "r²SCAN+rVV10, with HSE06 for the gap that is marked so", "program": "dft", "known_error": "In our tests its exfoliation energies lay within the wide scatter of measurements for three crystals and 35% under the one measurement for a fourth, the gaps of 11 monolayers were on average a fifth narrower than tunnelling spectra give on a substrate (which itself narrows them), and the ionisation energies of three dichalcogenides were within 0.15 eV of the usual values on a substrate, so that with the narrow gaps their affinities came out 0.4 to 0.6 eV too large, while wide-gap BN's ionisation energy was 1.5 eV too small. Those tests were all without HSE06."}, "notes": ["Here k is in the reciprocal vectors of the layer's cell.", "The layer's other figures leave out spin–orbit coupling.", "The shortest contact between the crystal's layers is Te–Te.", "The layer was relaxed with about 14 Å of vacuum between its images, keeping its symmetry, and wasn't tested for distortions or unstable vibrations. Its cell is converged to about 0.3% by its stress, with any steps made between relaxations in fixed cells.", "The space group and the ground state are the bulk crystal's, as are the sizes of the errors in the later notes, though their warnings about the method hold for the layer too.", "The remaining notes are on the crystal's structure and ground state.", "The gap in r²SCAN+rVV10 is typically 20 to 30% too narrow, by our tests."], "caution": "Some of these results are doubtful; see the notes after them.", "values": {"exfoliation_energy_meV_per_Å2": 13.5, "exfoliation_energy_meV_per_atom": 54, "layer_band_gap_eV": 1.89, "layer_gap_is_direct": true, "layer_valence_top_at": "k = (0, 0.5)", "layer_conduction_bottom_at": "k = (0, 0.5)", "layer_band_gap_hse06_eV": 2.26, "layer_band_gap_with_spin_orbit_eV": 1.82, "layer_ionisation_energy_eV": 5.3, "layer_electron_affinity_eV": 3.42, "layer_magnetic_order": "none", "layer_thickness_between_outermost_nuclei_Å": 5.65, "layer_strain_when_freed_percent": {"least": -0.4, "greatest": -0.2}, "layer_spacing_in_the_crystal_Å": 7.83, "shortest_contact_between_layers_Å": 4.08}, "structure": {"free_layer": {"layer_group_in_its_standard_setting": "c2/m11", "cell": {"a": 4.084, "b": 11.818, "gamma": 99.95}, "columns": ["element", "x", "y", "height_Å"], "atoms": [["Ga", 0.0499, 0.0998, -0.338], ["Ga", 0.9501, 0.9002, 0.338], ["Al", 0.6857, 0.3714, -1.442], ["Al", 0.3169, 0.6338, -1.101], ["Al", 0.6831, 0.3662, 1.101], ["Al", 0.3143, 0.6286, 1.442], ["Te", 0.2299, 0.4598, -2.827], ["Te", 0.5737, 0.1474, -1.977], ["Te", 0.8838, 0.7676, -1.855], ["Te", 0.1162, 0.2324, 1.855], ["Te", 0.4263, 0.8526, 1.977], ["Te", 0.7701, 0.5402, 2.827]], "relaxed_in": "r²SCAN+rVV10"}, "bulk_crystal": {"cell": {"a": 17.944, "b": 4.093, "c": 10.714, "beta": 107.78}, "sites": [["Ga", "4i", 0.0635, 0, 0.0833], ["Al", "4i", 0.2565, 0, 0.6974], ["Al", "4i", 0.3602, 0, 0.5807], ["Te", "4i", 0.0433, 0, 0.3218], ["Te", "4i", 0.3425, 0, 0.3251], ["Te", "4i", 0.3469, 0, 0.9466]], "relaxed_in": "r²SCAN+rVV10", "starting_structure": "a calculated one from the Open Quantum Materials Database"}}, "ground_state": {"method": "r²SCAN+rVV10", "program": "dft", "energy_above_hull_meV_per_atom": 10, "magnetic_order": "none"}, "notes_on_the_results": {"notes": ["Where the edges lie is less sure than the gap, since other valleys may come close.", "In HSE06, by the DFT code, at the same positions and without spin–orbit coupling, the layer's gap is 2.26 eV, direct or nearly so. The crystal's gap in HSE06 is 1.95 eV.", "In the DFT code's r²SCAN+rVV10, the layer's gap is 1.82 eV with spin–orbit coupling and 1.89 eV without.", "The remaining notes are on the crystal's structure and ground state.", "Another structure of this formula, one from OQMD in space group C2/m too but with its atoms arranged differently, lies 10 meV per atom below the crystal."]}, "run_times": {"this_property": ["r²SCAN+rVV10 single point, 6 runs (12 atoms): from 16 s to 18 s (both of those: 12 k-points, cell with vacuum) on 4 vCPUs (AMD EPYC), summing to 99 s.", "r²SCAN+rVV10 single point, 7 runs (12 atoms, 48 k-points): 6 to 9 s each on 16 vCPUs (AMD EPYC), summing to 52 s.", "r²SCAN+rVV10 relaxation in a fixed cell, 4 runs (12 atoms, 12 k-points, cell with vacuum): from 11 s to 14 s (both of those: 5 steps) on 16 vCPUs (AMD EPYC), summing to 49 s.", "r²SCAN+rVV10 single point with band energies, 4 runs (12 atoms, 12 k-points): from 6 s (bands at 14 k-points) to 18 s (bands at 36 k-points) on 16 vCPUs (AMD EPYC), summing to 48 s.", "HSE06 single point with band energies (12 atoms, 12 k-points, bands at 2 k-points, cell with vacuum): 30 s on 32 vCPUs (AMD EPYC).", "HSE06 single point with band energies (12 atoms, 36 k-points, bands at 5 k-points): 23 s on 16 vCPUs (AMD EPYC).", "r²SCAN+rVV10+SOC single point with band energies (12 atoms, 12 k-points, bands at 11 k-points, cell with vacuum): 20 s on 16 vCPUs (AMD EPYC).", "Together these used 74 vCPU-minutes."]}}